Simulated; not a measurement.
{"formula": "RbBr", "space_group": "Fm-3m", "property": "a U for most anions' p and metals' d shells, and the gap", "method": {"name": "ACBN0, starting from the crystal as relaxed in r²SCAN+rVV10", "program": "Octopus 16.4; Quantum ESPRESSO 7.5", "run_in": "PBEsol+U by ACBN0", "as_run": ["Octopus calculated a U, less its J, for each shell below, from its own orbitals and occupations by ACBN0, self-consistently in PBEsol, without spin or spin–orbit coupling and with no atom moved."], "by_quantity": ["band gap: PBEsol with ACBN0's U's"], "in_general": "ACBN0 gives most anions' p shells and most metals' filled or filling d shells a U, from their Hartree–Fock energy, self-consistently in PBEsol without spin–orbit coupling. Its orbitals aren't orthogonalised, which can change gaps by 1 eV. A magnet starts from its ground state's order, and its orbitals' states aren't searched. On 67 crystals, four magnetic, our tests missed measured gaps by 0.5 eV on average, and by up to 2.4. Octopus calculates the U's and the bands, and Quantum ESPRESSO checks the gap with the same U's. Our own scripts read the gaps from them."}, "notes": ["Octopus calculated a U, less its J, for each shell below, from its own orbitals and occupations by ACBN0, self-consistently in PBEsol, without spin or spin–orbit coupling and with no atom moved.", "Hubbard U: Br 4p 5.58 eV. No other shell gets one. A state counts towards a U by its share on that shell, so the U is smaller, often by half, where the shell's band mixes with another.", "The band edges were sought on the k-mesh, and at the ground state's own edges and nearest valleys."], "structure": {"cell": {"a": 6.847}, "sites": [["Rb", "4a", 0, 0, 0], ["Br", "4b", 0.5, 0.5, 0.5]], "relaxed_in": "r²SCAN+rVV10", "starting_structure": "a measured one from the Crystallography Open Database"}, "values": {"band_gap_by_ACBN0_in_eV": 6.58, "mean_U_of_the_most_electronegative_anion's_p_shell_by_ACBN0_in_eV": 5.6}, "notes_on_the_results": {"notes": ["Band gap: those U's give 6.58 eV (Quantum ESPRESSO, which checks it, gives 6.56 eV). It is direct. In plain PBEsol, on the same structure, the gap is 4.21 eV."]}, "run_times": {"this_calculation": ["Octopus, PBEsol ACBN0 self-consistent DFT+U ground state with a second run without U (2 atoms, 4×4×4 k-mesh, 30×30×30 real-space grid): 93 s on 16 vCPUs (AMD EPYC)."]}}